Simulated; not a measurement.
{"formula": "Cu3MoS4", "space_group": "P-43m", "property": "plasma frequency and Fermi velocity", "method": {"name": "r²SCAN", "program": "The DFT code and BoltzTraP2 26.3.1", "known_error": "In our tests on 28 metals, its plasma frequencies missed the measured ones by 13% in the median and were mostly too high, most of all in the magnets Fe and FeSn, at 1.7 and 2.6 times the measured."}, "notes": ["BoltzTraP2 interpolated the bands from 140 irreducible k-points. The sums over the Fermi surface are at 300 K, without spin–orbit coupling. The plasma frequency is Drude's, unscreened. All electrons are taken to have one mean free path λ, which isn't calculated. Correlations that make electrons heavier are left out.", "These are the figures of the magnetic order that is given, and can change much with that order.", "The remaining notes are on the crystal's structure and ground state.", "r²SCAN can give a metal moments that are too large, or that the real one lacks, and can choose the wrong order."], "caution": "The crystal's structure or ground state is in some doubt; see the notes after the results.", "structure": {"cell": {"a": 5.452}, "sites": [["Cu", "3c", 0, 0.5, 0.5], ["Mo", "1b", 0.5, 0.5, 0.5], ["S", "4e", 0.2584, 0.2584, 0.2584]], "relaxed_in": "r²SCAN", "starting_structure": "a calculated one, made by putting other elements into a structure from the Materials Project or the Crystallography Open Database and relaxing it with the learned potential PET-OMat"}, "values": {"plasma_frequency_eV": 0.96, "rms_fermi_velocity_1e5_m_per_s": 1.01, "resistivity_times_mean_free_path_1e-16_ohm_m2": 58.6, "spin_polarisation_of_current_percent": 100}, "ground_state": {"method": "r²SCAN", "program": "dft", "energy_above_hull_meV_per_atom": 83, "magnetic_order": "ferromagnetic"}, "notes_on_the_results": {"notes": ["The mean plasma frequency is 0.96 eV for the majority spin and 0.00 eV for the minority spin, which add in squares. In these sums the two spins have 0.70 and 0.00 states per eV and atom. With one relaxation time, the current's spin polarisation is 100%, in favour of the majority spin.", "The remaining notes are on the crystal's structure and ground state.", "The Mo ions lie on a symmetry axis and, by a rough count from the net moment, may have their d level partly filled. Uniform strains that split it led to no clearly lower state, but no run started from a Jahn–Teller distortion that alternates from ion to ion. So r²SCAN could have missed a gap that needs such a distortion, or an order of the orbitals or charges."]}, "run_times": {"this_property": ["r²SCAN single point with band energies, 5 runs (8 atoms, 1,024 k-points, spin-polarised): from 17 s (bands at 28 k-points) to 39 s (bands at 320 k-points) on 16 vCPUs (AMD EPYC), summing to 2.2 min.", "BoltzTraP2, band interpolation and Boltzmann transport, 3 runs (8 atoms, 4 bands): from 2 s (28 irreducible k-points) to 3 s (140 irreducible k-points) on 4 vCPUs (AMD EPYC), summing to 8 s.", "Together these used 35 vCPU-minutes."]}}